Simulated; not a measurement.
{"formula": "Rb3Np2PuTe6", "space_group": "P-31m", "property": "electric field gradients and quadrupole couplings", "method": {"name": "r²SCAN+rVV10", "program": "dft", "known_error": "In our tests on 74 crystals, none a known magnet or with a U, 83 quadrupole couplings lay typically 10% from the measured ones, but small ones can be far off, and in four salts with nearly degenerate d orbitals Fe's Mössbauer splittings were mostly 1.6 to 3 times too large."}, "notes": ["The gradients are for atoms at rest. Vzz is the tensor's principal value of largest size. A coupling is the size of eQVzz/h, for the isotope's tabulated quadrupole moment Q (Stone, IAEA, INDC(NDS)-0833, 2021). A site's number counts its element's sites in the structure's order.", "Spin–orbit coupling is left out, which can move the gradients at and beside Np, Pu and Te. In our tests it moved some heavy elements' by next to nothing, and Bi's in Bi₂Se₃ by over half.", "The remaining notes are on the crystal's structure and ground state.", "A partly filled 5f shell has several states in r²SCAN, and a calculation can end in one that is up to 0.1 eV per atom above the lowest, with another gap and another ranking of the magnetic orders.", "The ground state's moments on neptunium and plutonium are the spins alone, without the orbital moments that spin–orbit coupling brings. The real moments on neptunium and plutonium, and their order, may be quite different, or they may vanish.", "With moments on an open 5f shell, the gap in r²SCAN+rVV10 was typically one to two thirds of HSE06's in our tests, both without spin–orbit coupling, which may narrow them.", "r²SCAN+rVV10 can choose the wrong magnetic order, or give one to a crystal that really has none."], "caution": "The crystal's structure or ground state is in some doubt; see the notes after the results.", "values": {"sites": {"Rb1": {"Vzz_1e21_V_per_m2": -3.95, "asymmetry": 0.08, "Vzz_axis": "along c", "isotope": "87Rb", "quadrupole_coupling_size_MHz": 12.8, "highest_NQR_line_MHz": 6.38}, "Rb2": {"Vzz_1e21_V_per_m2": -3.83, "asymmetry": 0.06, "Vzz_axis": "along c", "isotope": "87Rb", "quadrupole_coupling_size_MHz": 12.4, "highest_NQR_line_MHz": 6.19}, "Np": {"Vzz_1e21_V_per_m2": null}, "Pu": {"Vzz_1e21_V_per_m2": null}, "Te": {"Vzz_1e21_V_per_m2": 2.03, "asymmetry": 0.41}}}, "structure": {"cell": {"a": 7.923, "c": 8.655}, "sites": [["Rb", "1a", 0, 0, 0], ["Rb", "2c", "1/3", "2/3", 0], ["Np", "2d", "1/3", "2/3", 0.5], ["Pu", "1b", 0, 0, 0.5], ["Te", "6k", 0.3326, 0, 0.2961]], "relaxed_in": "r²SCAN+rVV10", "starting_structure": "a calculated one from the Alexandria database"}, "ground_state": {"method": "r²SCAN+rVV10", "program": "dft", "energy_above_hull_meV_per_atom": 31, "magnetic_order": "antiferromagnetic"}, "notes_on_the_results": {"notes": ["In 10²¹ V/m², Vzz comes out as +3.88 (asymmetry 0.54) at Np and +8.09 (asymmetry 0.68) at Pu. That isn't given as a value, since the f shell may be partly filled, and this calculation can't be relied on for which of its orbitals are filled.", "The gradients are those of the magnetic state, whose order, uneven filling of the orbitals or slight distortion can give a site a gradient or an asymmetry that the structure's symmetry forbids. Where it makes a site's atoms differ, the largest is given. Vzz runs from −1.85 to +2.03 at Te. An NQR line leaves out the hyperfine field of that order, which would split it.", "The remaining notes are on the crystal's structure and ground state.", "In its magnetic order, a distortion strains the crystal by up to 0.6% and shifts atoms by up to 0.01 Å, which is averaged out in the structure that is given.", "The ground state's band edges weren't searched for again with spin–orbit coupling, so its gap with that may be too wide."]}, "run_times": {"this_property": ["r²SCAN+rVV10 single point with electric field gradients (24 atoms, 48 k-points, spin-polarised): 17 min on 16 vCPUs (Intel Xeon)."]}}